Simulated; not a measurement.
{"material": "amorphous SiO₂/largely crystalline HfO₂ with an oxide layer of 75% Zr and 25% Pb", "family": "dipole layers between amorphous silica and largely crystalline hafnia", "design": {"dopant": "Zr", "codopant": "Pb", "share": 25}, "added_cations_1e14_per_cm2": {"Pb": 1.81, "Zr": 5.44}, "method": "Learned potentials made this structure. NEP89 quenched the two films, and PET-MAD relaxed them, and then, with every mass set to 25 u, melted the middle of the stack at 5000 K, held it at 3200 K for 4.5 ps, cooled it to 1400 K in 9 ps and then to 100 K, and relaxed it. r²SCAN at 500 eV (PAW, Γ point, dipole correction) then relaxed it for up to 12 steps, towards 0.12 eV/Å. Atoms tagged 0 stayed where the potentials put them, and those tagged 2 moved as one body. The undoped stacks' and crystalline oxides' values were calculated beforehand in the DFT code, with the same PAW files. A threshold shift is the vacuum step of a blank, which is the same stack with a layer of HfO₂, less this stack's.", "check_against_measurements": "This method missed its check: for six elements, differences between mean shifts were 0.32 V off, where 0.25 was allowed and predicting no change gives 0.44. That supports a large change's direction, and not its size. The other quantities are unchecked. No measured shift was compared for Pb. No measured shift was compared for Zr.", "limits": "There is no silicon channel, gate metal or fixed charge, and the layer was put at the interface by hand. The potentials have no explicit long-range electrostatics. PET-MAD's energies favour large dipoles more than r²SCAN's do, so it probably exaggerates differences between layers. The slab's free faces can set its gap. The melt's height is fixed by an assumed volume for each oxide, which the added thickness mostly repeats.", "note": "This is one small glass. Its step scatters from glass to glass by 0.6 to 1.2 V, depending on the layer, so only the mean of many is a prediction. A state's shares are as the DFT code divides it among the atoms, and another division would give other shares.", "zero_of_the_shifts": "The blank only adds HfO₂ to HfO₂, which should shift nothing, yet its vacuum step lies 0.26 ± 0.05 V from that of the stack with no layer, for an unknown cause. So the zero of these shifts is unsure by about that much, and those from the blank were mostly more negative than the measured ones. This layer's mean shift is negative from the blank and positive from the stack with no layer, so the calculation doesn't show which way it moves a threshold.", "threshold_shift_of_all_cells_V": {"mean": -0.246, "standard_error": 0.059, "cells": 128, "mean_from_the_stack_with_no_layer": 0.019}, "r2SCAN": {"vacuum_step_hafnia_less_silica_eV": -0.955, "slab_gap_eV": 4.04, "highest_filled_state_shares": {"Si": 0.0, "O": 0.94, "Hf": 0.04, "Pb": 0.0, "Zr": 0.01}, "lowest_empty_state_shares": {"Si": 0.02, "O": 0.4, "Hf": 0.03, "Pb": 0.5, "Zr": 0.05}, "threshold_shift_V": -0.586, "largest_force_left_eV_per_angstrom": 0.102, "dopants": {"Pb": {"effective_coordination_number": 3.06, "oxygen_bond_angstrom": 2.378, "share_of_its_oxygens_on_Si": 0.43, "share_of_its_oxygens_on_Hf": 0.86}, "Zr": {"effective_coordination_number": 5.16, "oxygen_bond_angstrom": 2.07, "share_of_its_oxygens_on_Si": 0.27, "share_of_its_oxygens_on_Hf": 0.8}}, "Si_O_Si_bridges": 42, "oxygens_on_one_Si": 12, "O_O_bonds": 0}, "structure_from_the_learned_potentials": {"cell_angstrom": [10.5, 10.5, 30.0], "elements": "Si O Si O O O O Si Si Si O Si Si O O O O O Si O O O Si Si O O Si O O Si Si O Si O O O O O Si O O Si O O O O O Si Si O O O O Si Si O O O O O O Si Si O O O O Si O Si O O O Hf Hf O Hf Hf O Hf Hf O O O O O O O O O Hf Hf Hf O O O O O O O Hf Hf Hf Hf O O O O Hf O O O Hf O O Hf O O O O O Hf O O O O O Hf O O O O Hf O Hf Hf Hf Hf O O O O O Hf O Pb O O O Zr Zr O O O O O Zr O Zr O Zr O Zr O O Pb", "tags": "1111100100001101100111010101011000010011100001010010110000011100101110112221112112112111112221111212111212121111121222121121221211121111121112211111111111111111111111", "positions_angstrom": [[6.35, 6.655, 9.886], [0.094, 6.941, 16.009], [1.248, 3.945, 10.649], [2.22, 0.756, 10.338], [7.028, 0.684, 9.621], [4.228, 0.771, 6.228], [3.615, 0.023, 8.583], [0.619, 6.699, 10.242], [8.544, 1.323, 6.344], [1.654, 8.799, 6.848], [7.317, 7.693, 6.326], [6.32, 3.353, 6.38], [6.011, 7.255, 13.789], [6.864, 3.18, 10.465], [10.498, 6.438, 8.77], [7.438, 6.507, 11.052], [0.392, 5.273, 11.072], [3.289, 8.769, 6.679], [4.272, 9.977, 7.198], [5.814, 8.208, 9.903], [8.642, 2.134, 12.05], [7.562, 6.887, 13.668], [1.027, 1.058, 6.06], [6.202, 2.108, 9.418], [3.034, 5.487, 8.245], [4.697, 1.89, 10.018], [7.544, 6.204, 6.968], [10.24, 7.823, 10.937], [8.376, 9.32, 8.208], [3.772, 0.94, 10.948], [7.217, 2.896, 12.041], [3.107, 3.1, 7.354], [0.102, 6.146, 7.19], [7.594, 2.522, 5.796], [7.888, 10.376, 5.928], [7.259, 4.171, 13.007], [9.104, 5.886, 6.661], [1.35, 9.315, 8.39], [10.024, 1.459, 11.608], [7.25, 9.32, 11.81], [0.587, 2.684, 11.38], [2.081, 4.222, 7.89], [1.308, 1.248, 7.665], [0.946, 4.78, 6.882], [2.177, 1.953, 5.281], [9.664, 0.442, 10.309], [8.712, 1.345, 7.989], [5.735, 8.952, 11.337], [7.343, 9.203, 6.928], [6.665, 4.953, 6.388], [6.895, 5.898, 16.567], [1.139, 9.95, 5.801], [4.556, 10.044, 11.272], [3.339, 5.705, 9.865], [8.544, 0.18, 9.112], [5.803, 9.532, 7.32], [6.145, 2.661, 7.859], [0.892, 7.412, 6.54], [7.179, 6.339, 8.547], [5.78, 8.377, 14.961], [1.166, 3.624, 9.079], [4.752, 1.745, 13.601], [2.012, 0.276, 8.776], [4.918, 3.121, 5.543], [2.269, 6.905, 10.252], [10.025, 1.533, 5.699], [1.613, 2.11, 14.812], [0.425, 1.048, 14.503], [2.828, 4.415, 10.792], [3.613, 2.255, 6.054], [4.931, 5.841, 10.064], [6.117, 1.912, 12.738], [2.004, 9.63, 22.87], [9.01, 7.958, 24.0], [0.271, 5.522, 22.392], [0.137, 6.345, 20.485], [8.986, 2.657, 21.835], [8.798, 2.513, 16.719], [9.02, 4.532, 22.897], [4.056, 4.856, 18.945], [5.538, 7.744, 20.243], [7.261, 6.714, 24.128], [9.055, 1.776, 19.988], [7.258, 1.071, 21.625], [5.508, 1.566, 23.574], [9.53, 1.508, 15.169], [7.204, 6.229, 20.451], [8.164, 9.478, 15.811], [3.776, 6.291, 20.488], [5.908, 4.05, 18.774], [3.751, 0.231, 23.407], [7.252, 0.23, 23.418], [5.508, 7.967, 23.993], [5.745, 1.579, 19.715], [3.839, 3.764, 20.967], [0.594, 8.898, 20.318], [3.682, 3.148, 17.589], [3.763, 9.153, 24.71], [4.95, 0.365, 14.479], [9.011, 1.562, 23.59], [0.372, 0.476, 19.49], [2.729, 3.474, 15.726], [5.144, 7.01, 16.528], [3.771, 5.525, 22.39], [5.395, 6.53, 18.601], [2.01, 1.566, 23.572], [1.925, 5.26, 18.987], [1.999, 7.06, 22.193], [9.913, 8.722, 15.412], [3.733, 1.316, 21.663], [1.825, 10.463, 18.244], [7.131, 8.989, 20.303], [2.07, 2.573, 21.722], [5.521, 4.539, 22.887], [10.359, 1.888, 17.853], [0.25, 0.228, 23.417], [5.501, 7.059, 22.188], [3.76, 6.712, 24.131], [8.946, 4.058, 18.286], [0.256, 9.148, 24.718], [2.075, 5.204, 14.961], [7.549, 0.452, 19.654], [7.25, 9.151, 24.719], [1.652, 2.253, 19.721], [2.02, 4.536, 22.889], [0.261, 6.708, 24.137], [7.269, 3.599, 21.378], [7.276, 5.523, 22.39], [0.2, 3.721, 21.173], [1.084, 4.128, 16.987], [8.832, 4.184, 15.453], [5.51, 9.631, 22.858], [5.487, 2.244, 17.834], [3.882, 8.811, 19.792], [0.448, 3.621, 18.872], [9.177, 7.992, 20.185], [5.496, 2.532, 21.686], [2.007, 7.962, 23.999], [5.71, 8.754, 17.504], [5.29, 5.992, 14.538], [0.42, 1.048, 21.574], [9.014, 7.055, 22.192], [9.004, 9.626, 22.873], [1.872, 7.319, 20.112], [9.185, 9.842, 19.108], [3.201, 9.285, 14.128], [0.874, 10.09, 15.134], [7.336, 1.008, 17.599], [3.734, 5.575, 16.96], [3.4, 9.456, 17.918], [7.543, 5.518, 18.501], [3.563, 1.536, 12.465], [2.015, 7.737, 18.162], [4.397, 3.007, 14.571], [9.868, 8.14, 13.609], [3.396, 8.249, 16.131], [6.901, 4.524, 14.951], [5.211, 7.86, 12.496], [6.294, 10.059, 16.128], [6.69, 2.968, 16.238], [1.72, 6.137, 16.93], [4.625, 0.526, 17.152], [8.575, 7.833, 12.066], [8.835, 7.038, 18.528], [0.162, 0.705, 12.899], [10.399, 5.375, 14.183]]}, "structure_after_r2SCAN": {"cell_angstrom": [10.5, 10.5, 30.0], "elements": "Si O Si O O O O Si Si Si O Si Si O O O O O Si O O O Si Si O O Si O O Si Si O Si O O O O O Si O O Si O O O O O Si Si O O O O Si Si O O O O O O Si Si O O O O Si O Si O O O Hf Hf O Hf Hf O Hf Hf O O O O O O O O O Hf Hf Hf O O O O O O O Hf Hf Hf Hf O O O O Hf O O O Hf O O Hf O O O O O Hf O O O O O Hf O O O O Hf O Hf Hf Hf Hf O O O O O Hf O Pb O O O Zr Zr O O O O O Zr O Zr O Zr O Zr O O Pb", "tags": "1111100100001101100111010101011000010011100001010010110000011100101110112221112112112111112221111212111212121111121222121121221211121111121112211111111111111111111111", "positions_angstrom": [[6.306, 6.662, 9.86], [-0.206, 6.943, 15.938], [1.216, 3.926, 10.642], [2.188, 0.789, 10.312], [7.015, 0.687, 9.602], [4.228, 0.771, 6.228], [3.615, 0.023, 8.583], [0.584, 6.684, 10.259], [8.544, 1.323, 6.344], [1.654, 8.799, 6.848], [7.317, 7.693, 6.326], [6.32, 3.353, 6.38], [5.828, 7.304, 13.715], [6.836, 3.194, 10.438], [10.498, 6.438, 8.77], [7.375, 6.533, 11.037], [0.355, 5.247, 11.054], [3.289, 8.769, 6.679], [4.272, 9.977, 7.198], [5.747, 8.209, 9.839], [8.566, 2.148, 12.048], [7.382, 6.925, 13.642], [1.027, 1.058, 6.06], [6.189, 2.108, 9.407], [3.034, 5.487, 8.245], [4.67, 1.922, 9.977], [7.544, 6.204, 6.968], [10.197, 7.786, 10.983], [8.376, 9.32, 8.208], [3.736, 0.987, 10.906], [7.153, 2.934, 12.021], [3.107, 3.1, 7.354], [0.102, 6.146, 7.19], [7.594, 2.522, 5.796], [7.888, 10.376, 5.928], [7.18, 4.248, 12.927], [9.104, 5.886, 6.661], [1.35, 9.315, 8.39], [9.95, 1.472, 11.611], [7.157, 9.335, 11.765], [0.528, 2.675, 11.367], [2.081, 4.222, 7.89], [1.308, 1.248, 7.665], [0.946, 4.78, 6.882], [2.177, 1.953, 5.281], [9.631, 0.434, 10.322], [8.712, 1.345, 7.989], [5.652, 8.968, 11.266], [7.343, 9.203, 6.928], [6.665, 4.953, 6.388], [6.618, 5.95, 16.467], [1.139, 9.95, 5.801], [4.509, 10.092, 11.221], [3.308, 5.697, 9.875], [8.544, 0.18, 9.112], [5.803, 9.532, 7.32], [6.145, 2.661, 7.859], [0.892, 7.412, 6.54], [7.179, 6.339, 8.547], [5.572, 8.432, 14.868], [1.165, 3.608, 9.07], [4.629, 1.83, 13.554], [2.012, 0.276, 8.776], [4.918, 3.121, 5.543], [2.235, 6.892, 10.271], [10.025, 1.533, 5.699], [1.454, 2.124, 14.755], [0.246, 1.073, 14.495], [2.796, 4.402, 10.789], [3.613, 2.255, 6.054], [4.902, 5.834, 10.057], [6.028, 1.993, 12.742], [1.688, 9.71, 22.729], [8.694, 8.039, 23.859], [-0.045, 5.602, 22.251], [-0.185, 6.411, 20.332], [8.666, 2.738, 21.704], [8.539, 2.576, 16.615], [8.704, 4.612, 22.756], [3.767, 4.92, 18.833], [5.227, 7.826, 20.099], [6.945, 6.794, 23.987], [8.74, 1.848, 19.866], [6.943, 1.169, 21.498], [5.193, 1.646, 23.433], [9.339, 1.59, 15.085], [6.905, 6.317, 20.316], [7.939, 9.55, 15.788], [3.475, 6.382, 20.348], [5.616, 4.118, 18.657], [3.436, 0.311, 23.266], [6.937, 0.31, 23.278], [5.192, 8.047, 23.852], [5.445, 1.656, 19.589], [3.528, 3.847, 20.825], [0.278, 8.964, 20.175], [3.414, 3.208, 17.489], [3.447, 9.233, 24.569], [4.783, 0.443, 14.418], [8.695, 1.642, 23.449], [0.064, 0.547, 19.369], [2.508, 3.554, 15.628], [4.873, 7.066, 16.42], [3.455, 5.605, 22.249], [5.095, 6.584, 18.473], [1.694, 1.646, 23.431], [1.632, 5.327, 18.864], [1.684, 7.14, 22.052], [9.679, 8.779, 15.454], [3.42, 1.397, 21.528], [1.52, 10.52, 18.134], [6.824, 9.069, 20.202], [1.761, 2.652, 21.594], [5.205, 4.619, 22.746], [10.071, 1.95, 17.759], [-0.066, 0.308, 23.276], [5.185, 7.139, 22.047], [3.445, 6.792, 23.99], [8.674, 4.131, 18.176], [-0.06, 9.228, 24.578], [1.798, 5.256, 14.848], [7.246, 0.527, 19.537], [6.934, 9.231, 24.578], [1.354, 2.324, 19.602], [1.704, 4.616, 22.748], [-0.055, 6.788, 23.996], [6.956, 3.69, 21.231], [6.96, 5.603, 22.249], [-0.112, 3.801, 21.038], [0.846, 4.148, 16.872], [8.594, 4.26, 15.376], [5.194, 9.711, 22.717], [5.218, 2.316, 17.705], [3.593, 8.915, 19.666], [0.166, 3.693, 18.767], [8.842, 8.069, 20.048], [5.188, 2.608, 21.547], [1.691, 8.042, 23.858], [5.442, 8.804, 17.42], [5.061, 6.05, 14.424], [0.11, 1.126, 21.443], [8.698, 7.135, 22.051], [8.688, 9.706, 22.732], [1.548, 7.392, 19.969], [8.874, 9.918, 18.985], [3.005, 9.383, 14.016], [0.66, 10.132, 15.176], [7.061, 1.087, 17.49], [3.459, 5.62, 16.822], [3.104, 9.54, 17.792], [7.253, 5.571, 18.388], [3.484, 1.609, 12.393], [1.758, 7.79, 18.017], [4.22, 3.092, 14.496], [9.668, 8.266, 13.633], [3.165, 8.34, 15.99], [6.666, 4.595, 14.844], [5.073, 7.889, 12.396], [6.056, 10.105, 16.059], [6.445, 3.046, 16.123], [1.441, 6.168, 16.807], [4.358, 0.585, 17.054], [8.481, 7.863, 12.066], [8.494, 7.14, 18.384], [0.06, 0.695, 12.894], [10.122, 5.425, 14.08]]}, "run_times": ["melt and quench of 2 cells with the learned potential PET-MAD, 64 runs (166 atoms): 2,293 to 5,320 s each on 4 vCPUs (AMD EPYC, Intel Xeon).", "r²SCAN relaxation, 128 runs (166 atoms): 128 to 1,080 s each on 16 vCPUs (AMD EPYC, Intel Xeon).", "HSE06 single point, 4 runs (166 atoms): 468 to 737 s each on 16 vCPUs (AMD EPYC, Intel Xeon)."]}